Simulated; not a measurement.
{"formula": "In0.244Ga0.756As", "space_group": "F-43m", "property": "random alloy", "of": {"alloy": "In1-xGaxAs", "x": 0.756}, "method": {"name": "r²SCAN+rVV10 on a special quasirandom cell of 90 atoms, at 0 K and without the entropy of mixing; the gap is HSE06's without spin–orbit coupling, self-consistent on one k-point, plus what a dense mesh adds in the end members, and with degenerate band edges averaged", "program": "The DFT code, and icet 4.0 for the arrangement", "known_error": "In our tests on 14 alloys of tetrahedral semiconductors, the gap (with spin–orbit coupling, where that was calculated) was on average 0.2 eV narrower than the measured one (mostly at low temperature); outside the nitrides the bowing was on average 0.1 eV off, and usually too small; and six alloys' interaction parameters lay on average 0.03 eV from those fitted to phase diagrams, usually above."}, "notes": ["The gap with spin–orbit coupling is HSE06's, less the 0.10 eV that the coupling takes from the end members' gaps in r²SCAN+rVV10, in proportion.", "The distances are means over each shared site's 4 nearest atoms.", "The formation energy is relative to α-Ga, fcc In and grey As.", "Our list of phases has no other structure of this formula, so none was compared."], "values": {"band_gap_eV": 1.1, "band_gap_with_spin_orbit_eV": 1.0, "gap_type": "direct", "valence_top_at": "Γ", "conduction_bottom_at": "Γ", "bowing_at_this_x_eV": 0.56, "end_members_gaps_in_this_structure_eV": {"InAs": 0.43, "GaAs": 1.45}, "mixing_energy_meV_per_atom": 13.9, "interaction_parameter_eV_per_shared_site": 0.151, "formation_energy_eV_per_atom": -0.407, "density_g_per_cm3": 5.43, "volume_Å3_per_atom": 23.79, "volume_above_vegards_law_percent": 0.0, "mean_nearest_neighbour_distances_Å": {"In–As": 2.6, "Ga–As": 2.46}}, "structure": {"cell": {"a": 5.752}, "sites": [[{"In": 0.244, "Ga": 0.756}, "4a", 0, 0, 0], ["As", "4c", 0.25, 0.25, 0.25]], "relaxed_in": "r²SCAN+rVV10", "starting_structure": "one between the relaxed InAs and GaAs, both begun in the structure of InAs, which is a measured one from the Crystallography Open Database"}, "ground_state": {"method": "r²SCAN+rVV10", "program": "dft", "energy_above_hull_meV_per_atom": 14}, "notes_on_the_results": {"notes": ["The structure is the supercell's average, in InAs's symmetry, and the atoms lie up to 0.24 Å from its sites. A learned potential took the relaxation's first steps, and DFT finished it."]}, "run_times": {"this_property": ["The learned potential PET-MAD, first guess at the structure, which DFT may not use, 2 runs (2 atoms): 10 to 12 s each on 4 vCPUs.", "r²SCAN+rVV10 single point, 8 runs (2 atoms): from 2 s (6×6×6 k-mesh, light settings) to 12 s (6×6×6 k-mesh, spin-polarised) on 4 vCPUs, summing to 37 s.", "r²SCAN+rVV10 relaxation, 2 runs (2 atoms, 4 steps): 4 s (7×7×7 k-mesh) and 22 s (12×12×12 k-mesh) on 4 vCPUs.", "r²SCAN+rVV10 relaxation (90 atoms, 2×2×2 k-mesh, 4 steps): 29 min on 16 vCPUs (Intel Xeon).", "r²SCAN+rVV10 single point with band energies, 7 runs (2 atoms): from 1 s (6×6×6 k-mesh, bands at 2 k-points) to 5 s (7×7×7 k-mesh, bands at 8 k-points) on 4 vCPUs, summing to 20 s.", "r²SCAN+rVV10 single point with band energies (90 atoms, 1 k-point, bands at 5 k-points): 6.6 min on 16 vCPUs (AMD EPYC).", "The learned potential PET-MAD, relaxations of the shaken end members, with the choice of their supercell (90 atoms): 44 s on 4 vCPUs (AMD EPYC).", "HSE06 single point with band energies, 4 runs (2 atoms, bands at 4 k-points): from 11 s to 23 s (both of those: 7×7×7 k-mesh) on 16 vCPUs (AMD EPYC), summing to 71 s.", "icet and the learned potential PET-MAD, search for a special quasirandom structure, and its relaxation to start DFT from (90 atoms): 40 s on 4 vCPUs (Intel Xeon).", "r²SCAN+rVV10+SOC single point with band energies, 2 runs (2 atoms, 45 k-points, bands at 4 k-points): 6 s each on 4 vCPUs (AMD EPYC).", "HSE06 single point with unfolded bands (90 atoms, 1 k-point, bands at 2 k-points): 13 min on 32 vCPUs (AMD EPYC).", "Together these used 17 vCPU-hours.", "Its runs, timed or not, include those on its pure end members."]}}